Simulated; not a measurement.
{"property": "adsorption energy", "adsorbate": "HBr", "adsorbate_name": "hydrogen bromide", "adsorbate_formula": "HBr", "surface": "bare monoclinic ZrO₂(-111)", "series": ["Adsorption of the hydrides of Ge, As, Se and Br on bare monoclinic ZrO₂(-111), changing the element", "Adsorption of the hydrogen halides on bare monoclinic ZrO₂(-111), changing the halogen", "Adsorption of HBr on bare oxides, changing the oxide", "Adsorption of HBr on monoclinic ZrO₂(-111), changing how the surface is ended"], "definition": "The energy of the slab with one adsorbate, less those of the relaxed clean slab and the free adsorbate, so that a negative one means binding. It has no zero-point, thermal or spin–orbit term.", "method": "Plane-wave PAW DFT, with a dipole correction and Gaussian smearing of 0.01 eV, extrapolated to none. r²SCAN+rVV10 relaxed the slabs at a cutoff of 570 eV with the Γ point. rev-vdW-DF2, RPBE-D3, HSE06-D3 and ωB97M-V are self-consistent single points on those structures, at 510 eV (570 for ωB97M-V). D3 is the dftd3 library's, with zero damping for RPBE and Becke–Johnson damping for HSE06. The free adsorbate is in a box, at Γ. The DFT code's cutoffs are the middle of a smooth edge, and its single points have its search for lower electronic states. The slab's runs have no spin, and that with the adsorbate was tested for a magnetic state.", "slab": "The slab was cut from the bulk crystal, with 3 trilayers, of which the lowest is held. Its back is bare and relaxed. Its cell has 72 O and 36 Zr, and one adsorbate on one side, which is 0.75 per nm².", "search": "The learned potential PET-MAD with D3 proposed poses from 80 starts and 24 further moves, and a second search proposed other sites for a product. DFT took a few steps in 12 trials, and went on to relax 6. The search was for the whole molecule, and didn't look for its reactions, whose products may lie much lower. Starts were put in contact, so a barrier may lie between the gas and a structure here.", "known_errors": "Against 25 measured energies of small molecules on bare MgO, TiO₂ and ZnO, r²SCAN+rVV10 passed our check. It missed them by 0.12 eV on average (20% of their mean), always binding too strongly, and changes between like cases by 0.08 eV (23%). The other methods' errors in the energies were 9% in rev-vdW-DF2, 17% in RPBE-D3, 24% in HSE06-D3 and 19% in ωB97M-V. None of those adsorbates had Br, so this case counts as unchecked. In 76 adsorptions of molecules on silicon and, less often, its oxide and nitride, mostly weak ones, the mean differences from our values corrected to CCSD(T) were 8% (0.05 eV) for r²SCAN+rVV10, 10% for rev-vdW-DF2, 12% for ωB97M-V, 15% for RPBE-D3 and 17% for HSE06-D3. In 70 random cases, two searches that were at least as thorough as this one differed by over 0.05 eV in five (by up to 1.2 eV, or about 50%), and in a sixth only one of them found a minimum with the molecule whole. So a lower structure is missed in a few per cent or more. In 25 cases, 1.3 to 2 times the area moved the energy by 0.02 eV on average (1%), and 0.19 at most. In 27 cases on nine crystalline faces, a slab half as thick again moved it by 0.01 eV on average (1%) and 0.08 at most, but on rutile TiO₂(110) the thickness moved it by up to 0.3 eV (12%).", "adsorption_energy_eV": {"r²SCAN+rVV10": -0.47, "rev-vdW-DF2": -0.39, "RPBE-D3": -0.33, "HSE06-D3": -0.51, "ωB97M-V": -0.48}, "agreement": "The 5 functionals agree on the sign. They span 0.18 eV, or 38% of r²SCAN+rVV10's value.", "lower_product_from_another_start": {"about": "So in r²SCAN+rVV10 the whole adsorbate is at best metastable. The barrier to this wasn't calculated and may be high, and other products may lie lower.", "binding": "It is split into Br (bonded to the surface's Zr) and H (bonded to the surface's O). Within the adsorbate 1 Br–H bond opened.", "energy_from_the_same_zero_eV": {"r²SCAN+rVV10": -2.24, "rev-vdW-DF2": -1.93, "RPBE-D3": -1.81, "HSE06-D3": -2.34, "ωB97M-V": -2.33}}, "in_r²SCAN+rVV10": {"geometry": {"about": "A bond here is a distance within 0.4 Å of the sum of two covalent radii, or 0.3 Å with H.", "binding": "Its Br is bonded to 1 Zr of the surface.", "bonds_to_the_surface": {"adsorbate Br to surface Zr (which had bonds to 6 O)": {"ang": [3.09], "bond_index_ICOBI": [0.21]}}, "height_of_its_lowest_Br_over_the_outermost_O_ang": 1.83, "its_most_changed_bonds_free_and_adsorbed_ang": {"Br–H": [[1.418, 1.424]]}, "largest_move_in_the_slab_but_for_H_ang": {"O": 0.12}, "shortest_distance_to_its_periodic_images_ang": 11.25}, "parts_of_the_energy_eV": {"straining_the_slab": 0.04, "straining_the_adsorbate": 0.0, "joining_the_two_in_those_shapes": -0.51}, "rVV10's_term_within_the_whole_eV": -0.17, "bader_charges_e": {"net_on_the_adsorbate's_atoms": 0.04, "at_its_closest_bonds_before_and_after": {"adsorbate Br": [-0.13, -0.11], "surface Zr (which had bonds to 6 O)": [2.65, 2.65]}}, "dipole_of_the_free_adsorbate_debye": 0.83, "shift_of_the_vacuum_level_on_adsorption_eV": -0.3, "vibrations": {"about": "Harmonic and unscaled. The slab is fixed but for atoms bonded to the adsorbate (unless 6.5 or more times as heavy as their partner), so some modes are partly the slab's. The zero-point change is with all of it fixed. The adsorbed list has only modes with over 12% of their kinetic energy on the adsorbate. Modes against the surface are rough, and those under 100 cm⁻¹ aren't listed.", "free_per_cm": [2640], "adsorbed_per_cm": [2595, 352, 160], "change_of_zero_point_energy_on_adsorption_eV": 0.04}, "other_relaxed_structures": [{"binding": "Its Br is bonded to 1 Zr of the surface.", "closest_bonds": ["adsorbate Br to surface Zr (which had bonds to 6 O), 3.21 Å"], "energy_from_the_same_zero_eV": -0.44}], "structure": {"about": "In Å, from the slab's nearest atom, with z along the outward normal.", "cell_ang": [[11.97, 0.0, 0.0], [-4.981, 11.115, 0.0], [0.0, 0.0, 26.0]], "adsorbate": ["Br 0.82 0.38 2.95", "H 0.40 -0.88 3.45"], "nearest_atoms_of_the_slab": ["Zr 0.00 0.00 0.00", "O -1.20 -1.57 0.69", "O -0.61 2.10 0.57", "O 2.03 0.58 -0.13", "O 2.12 3.03 1.12", "O 1.26 -1.76 0.20", "Zr -0.05 -3.45 0.21", "O 1.48 -4.34 1.12", "Zr 3.17 -1.23 -0.32", "Zr 3.25 2.25 -0.32"]}}, "orbital_levels_from_the_vacuum_eV": {"about": "A thin slab's edges differ from a thick crystal's, and may be those of either face. An empty level within 1.2 eV of the vacuum is left out.", "r²SCAN+rVV10": {"clean_slab_over_the_whole_zone": {"highest_filled": -6.85, "lowest_empty": -2.74}, "free_adsorbate": {"highest_filled": -7.74}, "with_the_adsorbate_on_the_mesh": {"highest_filled": -6.58, "lowest_empty": -2.42, "shares_of_those_on_the_adsorbate": [0.0, 0.0]}}, "HSE06": {"clean_slab_over_the_whole_zone": {"highest_filled": -7.54, "lowest_empty": -2.34}, "free_adsorbate": {"highest_filled": -8.37}, "with_the_adsorbate_on_the_mesh": {"highest_filled": -7.28, "lowest_empty": -2.02, "shares_of_those_on_the_adsorbate": [0.0, 0.0]}}}, "runs_below": "They are those on the slab with its adsorbate, and any that ran out of memory. The references' had like inputs, and are left out with their warnings. The first steps were stopped after six on purpose, which the DFT code can call a failure.", "run_times": ["search for poses with the learned potential PET-MAD-S 1.6.0 and D3 (110 atoms): 630 s on 16 vCPUs (Intel Xeon).", "r²SCAN+rVV10 first steps from several poses in the DFT code, 4 runs (110 atoms): 168 to 308 s each on 8 vCPUs (AMD EPYC).", "r²SCAN+rVV10 relaxation, 5 runs (110 atoms): 71 to 187 s each on 8 vCPUs (AMD EPYC, Intel Xeon).", "relaxations with a learned potential, and not DFT (110 atoms): 25 s on one shared H100.", "r²SCAN+rVV10 forces at displaced structures, for vibrations, in the DFT code (110 atoms): 542 s on 8 vCPUs (AMD EPYC).", "r²SCAN+rVV10 single point, 3 runs (110 atoms): 253 to 378 s each on 8 vCPUs (AMD EPYC, Intel Xeon).", "rev-vdW-DF2 and RPBE single points, 2 runs (110 atoms): 44 to 71 s each on 8 vCPUs (AMD EPYC).", "HSE06 single point, 2 runs (110 atoms): 13 to 19 s each on one H200.", "ωB97M-V single point, 2 runs (110 atoms): 33 to 36 s each on one H200."]}